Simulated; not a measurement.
{"material": "amorphous Mg₀.₈Ga₀.₂O₁.₁ on monolayer WSe₂", "family": "amorphous insulators on monolayer channels", "design": {"channel": "WSe2", "host": "Mg", "guest": "Ga", "share": 0.2, "nitrogen": 0}, "what": "one cell of amorphous Mg₀.₈Ga₀.₂O₁.₁", "formula": "Ga12Mg48O66", "method": "Quenched from the melt with the learned potential PET-MAD, which also gave the vibrations, and relaxed with its cell in r²SCAN (our DFT code). The gap with vibrations is from one snapshot, so its difference from the gap at rest is noisy. A gap is at Γ. It passes over one filled level for every 20 anions, and up to as many empty ones that are spread over fewer than ten atoms. The optical permittivity is from r²SCAN in VASP.", "check_against_measurements": {"summary": "This method failed its check, against 20 barriers for holes by photoemission on MoS₂ and WS₂ of one or more layers. A change of insulator was 1.31 eV off (root mean square), where 0.5 was allowed and predicting no change gives 1.28. The values were 1.0 eV off, and the worst, one each of TiO₂ and ZnO, 2.5 eV. Three changes of channel on silica were 0.95 eV off, against 0.57. Six conduction edges by internal photoemission were from 0.4 eV too low to 1.4 eV too high. These figures are from before hydrogen was tethered to the anions in the melt. The channel's gap, which the barrier for electrons subtracts, is unchecked, as are the density, the permittivity and the bonds.", "properties": {}}, "caveats": ["By our own rule, a cell is partly crystallised if its cations' strongest Bragg peak is over half a perfect crystal's. Glassy ones have 0.15 to 0.4 of it, and some lie between.", "The hybrid's gaps of these glasses can miss those of real films by about 2 eV either way. Silica's is 9.9 eV against a measured 8.9 (Afanas'ev and Stesmans, 2000)."], "quench_ps": 14.1, "partly_crystallised": false, "density_g_cm3": 3.329, "optical_permittivity_zz": 2.944, "gap_ev": {"r2scan": 3.002, "hse06": 4.013, "dielectric_dependent_pbe0": 5.584, "dielectric_dependent_pbe0_with_vibrations": 5.356}, "cations": {"Ga": {"anions_around": 4.083, "median_bond_angstrom": 1.859}, "Mg": {"anions_around": 4.542, "median_bond_angstrom": 2.022}}, "largest_force_left_ev_angstrom": 0.028, "structure_from_learned_potential": {"lattice_angstrom": [[11.526, 0.0, 0.0], [0.0, 11.526, 0.0], [0.0, 0.0, 11.526]], "sites_fractional": [["Mg", 0.9386, 0.3288, 0.7874], ["Mg", 0.4283, 0.4396, 0.6929], ["Mg", 0.3162, 0.7543, 0.319], ["O", 0.2634, 0.1736, 0.3476], ["O", 0.366, 0.6693, 0.7568], ["O", 0.6137, 0.2605, 0.9459], ["Ga", 0.2084, 0.5057, 0.3386], ["O", 0.3466, 0.4427, 0.2858], ["O", 0.991, 0.8828, 0.8516], ["O", 0.1769, 0.7772, 0.9743], ["Mg", 0.2427, 0.867, 0.1159], ["Mg", 0.3957, 0.4591, 0.1183], ["O", 0.6101, 0.5161, 0.3661], ["O", 0.0691, 0.0069, 0.6075], ["Mg", 0.3496, 0.017, 0.8809], ["Mg", 0.5122, 0.7548, 0.7798], ["Mg", 0.706, 0.7135, 0.9371], ["O", 0.069, 0.6351, 0.788], ["Mg", 0.3344, 0.6683, 0.5603], ["O", 0.7205, 0.5598, 0.9901], ["Mg", 0.6224, 0.203, 0.37], ["Mg", 0.277, 0.1791, 0.0368], ["O", 0.7311, 0.9835, 0.8384], ["Mg", 0.5081, 0.2054, 0.8203], ["O", 0.0192, 0.9162, 0.0993], ["O", 0.6396, 0.1488, 0.6768], ["O", 0.1855, 0.7812, 0.6177], ["O", 0.9591, 0.6595, 0.5778], ["Mg", 0.945, 0.5534, 0.2052], ["O", 0.6058, 0.7106, 0.1968], ["O", 0.2113, 0.8832, 0.2851], ["Mg", 0.8785, 0.4994, 0.9859], ["O", 0.4616, 0.56, 0.9944], ["Mg", 0.1162, 0.1929, 0.262], ["O", 0.8828, 0.1551, 0.0366], ["Mg", 0.9766, 0.78, 0.9973], ["O", 0.5352, 0.1719, 0.2219], ["O", 0.8459, 0.4831, 0.7753], ["O", 0.946, 0.2479, 0.5314], ["O", 0.4402, 0.7578, 0.441], ["O", 0.8316, 0.0431, 0.4967], ["Ga", 0.6985, 0.5381, 0.7348], ["Mg", 0.1679, 0.6382, 0.0775], ["O", 0.8755, 0.1705, 0.7606], ["Mg", 0.1109, 0.4063, 0.0834], ["Mg", 0.4808, 0.9191, 0.492], ["Mg", 0.4575, 0.4484, 0.414], ["Mg", 0.2041, 0.4145, 0.5995], ["O", 0.2628, 0.0087, 0.0246], ["Ga", 0.5445, 0.2619, 0.0933], ["Ga", 0.2588, 0.2564, 0.7693], ["Mg", 0.0573, 0.1774, 0.6469], ["O", 0.5728, 0.4535, 0.7794], ["O", 0.8005, 0.8157, 0.032], ["Mg", 0.7317, 0.9369, 0.4087], ["Mg", 0.3343, 0.1892, 0.5103], ["O", 0.9802, 0.8225, 0.4147], ["O", 0.3271, 0.7178, 0.1544], ["Ga", 0.2157, 0.9399, 0.634], ["O", 0.365, 0.4977, 0.5502], ["O", 0.1087, 0.1992, 0.8186], ["Mg", 0.5943, 0.4548, 0.9567], ["Ga", 0.9698, 0.5476, 0.6866], ["O", 0.5499, 0.8014, 0.9485], ["O", 0.0012, 0.3832, 0.9401], ["O", 0.1264, 0.4299, 0.4516], ["Ga", 0.6162, 0.9451, 0.953], ["Ga", 0.9474, 0.9372, 0.5246], ["O", 0.8761, 0.4901, 0.4151], ["Mg", 0.752, 0.1511, 0.9272], ["Mg", 0.8879, 0.9903, 0.773], ["O", 0.4724, 0.2746, 0.4364], ["O", 0.6762, 0.6947, 0.7714], ["O", 0.3824, 0.2881, 0.1022], ["Mg", 0.1227, 0.4769, 0.8519], ["Mg", 0.3892, 0.256, 0.2755], ["O", 0.2759, 0.4251, 0.7744], ["Mg", 0.4792, 0.7048, 0.0796], ["O", 0.224, 0.6479, 0.413], ["Mg", 0.5887, 0.6906, 0.3726], ["Ga", 0.6174, 0.0018, 0.7222], ["O", 0.8438, 0.4321, 0.1438], ["Mg", 0.3433, 0.5483, 0.8838], ["Mg", 0.7977, 0.1868, 0.6015], ["Mg", 0.7176, 0.7669, 0.62], ["O", 0.6774, 0.0403, 0.057], ["Mg", 0.0368, 0.9048, 0.2686], ["O", 0.4286, 0.2679, 0.6805], ["Ga", 0.7251, 0.46, 0.4643], ["Ga", 0.7543, 0.7776, 0.1842], ["O", 0.7656, 0.1689, 0.2823], ["Mg", 0.8571, 0.6773, 0.429], ["O", 0.9803, 0.2845, 0.2955], ["Mg", 0.2135, 0.0179, 0.3837], ["O", 0.9891, 0.6195, 0.0483], ["O", 0.047, 0.055, 0.3437], ["O", 0.7011, 0.306, 0.5044], ["O", 0.0543, 0.415, 0.6928], ["Mg", 0.8543, 0.2686, 0.176], ["Mg", 0.0945, 0.7188, 0.4886], ["O", 0.5741, 0.4141, 0.1302], ["Mg", 0.8564, 0.9863, 0.0918], ["O", 0.5122, 0.0235, 0.8482], ["O", 0.5655, 0.8732, 0.6474], ["O", 0.3468, 0.1865, 0.8804], ["O", 0.8288, 0.6598, 0.2587], ["Mg", 0.6961, 0.5244, 0.1773], ["O", 0.8639, 0.8679, 0.6489], ["O", 0.7796, 0.925, 0.2437], ["O", 0.2119, 0.2414, 0.6129], ["Ga", 0.9812, 0.369, 0.4313], ["O", 0.3207, 0.0023, 0.527], ["O", 0.223, 0.501, 0.9943], ["Mg", 0.1263, 0.9408, 0.9359], ["Mg", 0.9916, 0.7759, 0.7179], ["Mg", 0.9066, 0.1468, 0.3804], ["O", 0.7153, 0.7754, 0.4517], ["O", 0.1138, 0.5222, 0.2125], ["Mg", 0.6516, 0.0476, 0.2233], ["Mg", 0.216, 0.7499, 0.8024], ["Mg", 0.5599, 0.2613, 0.5837], ["Mg", 0.0274, 0.2115, 0.9708], ["O", 0.7113, 0.5708, 0.5799], ["O", 0.1336, 0.2391, 0.0993], ["O", 0.586, 0.0192, 0.3984], ["O", 0.2455, 0.9275, 0.7891]]}, "structure_after_r2scan": {"lattice_angstrom": [[11.506, -0.185, 0.258], [-0.185, 11.556, 0.046], [0.258, 0.046, 11.485]], "sites_fractional": [["Mg", 0.9221, 0.336, 0.7945], ["Mg", 0.4311, 0.4371, 0.6892], ["Mg", 0.3186, 0.7585, 0.3198], ["O", 0.2623, 0.1709, 0.3437], ["O", 0.3611, 0.674, 0.754], ["O", 0.6229, 0.2596, 0.9413], ["Ga", 0.2111, 0.5087, 0.3395], ["O", 0.348, 0.4443, 0.2846], ["O", 0.9959, 0.8784, 0.8508], ["O", 0.1758, 0.7781, 0.9777], ["Mg", 0.2462, 0.8652, 0.1145], ["Mg", 0.3946, 0.4535, 0.1151], ["O", 0.6141, 0.5132, 0.3611], ["O", 0.0622, 0.0162, 0.6133], ["Mg", 0.3507, 0.0199, 0.8801], ["Mg", 0.5103, 0.7543, 0.7822], ["Mg", 0.7087, 0.7147, 0.9321], ["O", 0.066, 0.6306, 0.7904], ["Mg", 0.3376, 0.6658, 0.5598], ["O", 0.7243, 0.5641, 0.992], ["Mg", 0.6245, 0.2026, 0.3639], ["Mg", 0.2757, 0.1803, 0.0343], ["O", 0.7338, 0.9805, 0.8322], ["Mg", 0.5159, 0.2115, 0.8172], ["O", 0.017, 0.9175, 0.0991], ["O", 0.6381, 0.1529, 0.6775], ["O", 0.1679, 0.7905, 0.6232], ["O", 0.9607, 0.654, 0.5771], ["Mg", 0.938, 0.5483, 0.2242], ["O", 0.6031, 0.707, 0.1987], ["O", 0.2086, 0.8811, 0.2859], ["Mg", 0.8786, 0.5034, 0.9993], ["O", 0.4598, 0.5601, 0.9904], ["Mg", 0.1185, 0.1922, 0.2606], ["O", 0.8838, 0.1525, 0.035], ["Mg", 0.9787, 0.7758, 0.0007], ["O", 0.5415, 0.1723, 0.2176], ["O", 0.8388, 0.4815, 0.7675], ["O", 0.9466, 0.2489, 0.5298], ["O", 0.4409, 0.7609, 0.4413], ["O", 0.8285, 0.042, 0.5016], ["Ga", 0.6981, 0.5389, 0.7233], ["Mg", 0.1665, 0.6375, 0.0813], ["O", 0.8762, 0.1735, 0.762], ["Mg", 0.1022, 0.408, 0.0905], ["Mg", 0.4775, 0.9208, 0.4965], ["Mg", 0.4581, 0.4456, 0.4095], ["Mg", 0.2063, 0.4126, 0.6006], ["O", 0.2634, 0.0099, 0.0271], ["Ga", 0.5483, 0.2624, 0.0879], ["Ga", 0.2651, 0.2531, 0.7674], ["Mg", 0.0532, 0.1881, 0.6544], ["O", 0.5704, 0.4541, 0.7783], ["O", 0.8034, 0.8127, 0.0303], ["Mg", 0.7292, 0.9414, 0.4084], ["Mg", 0.3298, 0.1863, 0.5038], ["O", 0.9795, 0.8238, 0.4165], ["O", 0.3267, 0.719, 0.1549], ["Ga", 0.2057, 0.9481, 0.6392], ["O", 0.3694, 0.4981, 0.549], ["O", 0.1169, 0.1895, 0.8233], ["Mg", 0.5963, 0.4616, 0.9536], ["Ga", 0.9736, 0.5437, 0.6861], ["O", 0.5521, 0.7983, 0.9483], ["O", 0.993, 0.3828, 0.9438], ["O", 0.1317, 0.4246, 0.4541], ["Ga", 0.6158, 0.9437, 0.9519], ["Ga", 0.9486, 0.9426, 0.5222], ["O", 0.8849, 0.4896, 0.4038], ["Mg", 0.7567, 0.1475, 0.9251], ["Mg", 0.898, 0.9867, 0.7708], ["O", 0.4724, 0.273, 0.4312], ["O", 0.6732, 0.6926, 0.7669], ["O", 0.3852, 0.2827, 0.1016], ["Mg", 0.121, 0.4731, 0.8524], ["Mg", 0.394, 0.2521, 0.2724], ["O", 0.2765, 0.4234, 0.7741], ["Mg", 0.4808, 0.7006, 0.0818], ["O", 0.2264, 0.6483, 0.419], ["Mg", 0.5918, 0.6904, 0.3763], ["Ga", 0.6192, 0.0048, 0.724], ["O", 0.8363, 0.4298, 0.153], ["Mg", 0.342, 0.5492, 0.8817], ["Mg", 0.7979, 0.1883, 0.6026], ["Mg", 0.7172, 0.7818, 0.6241], ["O", 0.6794, 0.0351, 0.0551], ["Mg", 0.0341, 0.9053, 0.2671], ["O", 0.4308, 0.2679, 0.679], ["Ga", 0.7297, 0.457, 0.4533], ["Ga", 0.7543, 0.7744, 0.184], ["O", 0.7698, 0.1622, 0.2821], ["Mg", 0.8518, 0.6808, 0.4379], ["O", 0.9843, 0.2853, 0.2912], ["Mg", 0.2096, 0.0155, 0.3838], ["O", 0.9893, 0.6182, 0.0619], ["O", 0.0437, 0.0532, 0.3472], ["O", 0.7035, 0.303, 0.4959], ["O", 0.0525, 0.4092, 0.6969], ["Mg", 0.8571, 0.2659, 0.1743], ["Mg", 0.0945, 0.7244, 0.4861], ["O", 0.5701, 0.4158, 0.1253], ["Mg", 0.8567, 0.9835, 0.0895], ["O", 0.5152, 0.0245, 0.8544], ["O", 0.5638, 0.877, 0.651], ["O", 0.3526, 0.1884, 0.879], ["O", 0.8229, 0.6617, 0.2663], ["Mg", 0.6898, 0.5238, 0.1812], ["O", 0.8694, 0.8644, 0.6499], ["O", 0.7748, 0.9226, 0.2423], ["O", 0.2142, 0.2421, 0.6128], ["Ga", 0.9854, 0.3694, 0.4282], ["O", 0.3156, 0.0036, 0.5251], ["O", 0.217, 0.5013, 0.9937], ["Mg", 0.1257, 0.9428, 0.9402], ["Mg", 0.9968, 0.7734, 0.7133], ["Mg", 0.9055, 0.1484, 0.3816], ["O", 0.7122, 0.781, 0.457], ["O", 0.1123, 0.5231, 0.2205], ["Mg", 0.6516, 0.0451, 0.2219], ["Mg", 0.211, 0.7536, 0.8045], ["Mg", 0.5587, 0.2542, 0.5755], ["Mg", 0.0297, 0.214, 0.9687], ["O", 0.7154, 0.568, 0.5674], ["O", 0.1327, 0.2421, 0.0967], ["O", 0.5844, 0.023, 0.4008], ["O", 0.2462, 0.9324, 0.7896]]}, "run_times": ["r²SCAN and HSE06 on the channel in our DFT code, 2 runs (3 to 12 atoms): 24 to 45 s each on 16 vCPUs (AMD EPYC, Intel Xeon).", "melt, quench and vibrations of the glass with PET-MAD, 6 runs (126 atoms): 2,726 to 3,379 s each on 4 vCPUs (AMD EPYC).", "r²SCAN relaxation of the glass in our DFT code, 6 runs (126 atoms): 96 to 227 s each on 16 vCPUs (AMD EPYC).", "levels of the glass in our DFT code, once with HSE06 and twice with dielectric-dependent PBE0, 6 runs (126 atoms): 321 to 551 s each on 16 vCPUs (AMD EPYC).", "melt and quench of the film with PET-MAD, 16 runs (159 atoms): 1,903 to 3,832 s each on 4 vCPUs (AMD EPYC).", "relaxation of the sheet on the film with PET-MAD and D3, 16 runs (195 atoms): 452 to 760 s each on 4 vCPUs (AMD EPYC).", "r²SCAN+rVV10 relaxation of the stack in our DFT code, 16 runs (195 atoms): 82 to 324 s each on 16 vCPUs (AMD EPYC, Intel Xeon)."]}